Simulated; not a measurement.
{"formula": "Na3Y3PaS8", "space_group": "R-3m", "property": "band gap", "method": {"name": "HSE06, without phonons or spin–orbit coupling", "program": "dft", "known_error": "We have no test on such magnets, and in our tests on four magnetic dioxides of actinides HSE06 missed the measured gap by 0.3 eV on average."}, "notes": ["Spin–orbit coupling, which is left out, splits a partly filled f shell, and may change this gap markedly.", "Coordinates of k are in the reciprocal axes of the conventional cell.", "The remaining notes are on the crystal's structure and ground state.", "Few compounds of Pa have been made, so a missing competing phase is likelier than usual.", "A partly filled 5f shell has several states in r²SCAN, and a calculation can end in one that is up to 0.1 eV per atom above the lowest, with another gap and another ranking of the magnetic orders.", "r²SCAN puts the filled 5f levels of protactinium too high and the empty ones too low, so the real gap may be much wider than r²SCAN's.", "r²SCAN can choose the wrong magnetic order, or give one to a crystal that really has none."], "caution": "The crystal's structure or ground state is in some doubt; see the notes after the results.", "structure": {"cell": {"a": 8.002, "c": 19.911}, "sites": [["Na", "9d", 0.5, 0, 0.5], ["Y", "9e", 0.5, 0, 0], ["Pa", "3a", 0, 0, 0], ["S", "6c", 0, 0, 0.2576], ["S", "18h", 0.1656, 0.8344, 0.0747]], "relaxed_in": "r²SCAN", "starting_structure": "a calculated one from the Alexandria database"}, "values": {"band_gap_eV": 1.74, "gap_type": "direct", "valence_top_at": "Γ", "conduction_bottom_at": "Γ", "least_direct_gap_eV": 1.74, "band_gap_with_spin_orbit_eV": null}, "ground_state": {"method": "r²SCAN", "program": "dft", "energy_above_hull_meV_per_atom": 20, "band_gap_eV": 0.5, "band_gap_with_spin_orbit_eV": 0.36, "magnetic_order": "ferromagnetic", "kind_of_order_is_decided_in_this_method": false}, "notes_on_the_results": {"notes": ["Both edges belong to the majority spin.", "The valence bands are as high at the zone-boundary point k = (0, 0, 1.5), to within 0.01 eV.", "HSE06 with spin–orbit coupling isn't set up here for magnets. The change that the coupling makes in r²SCAN would leave a gap of 1.60 eV, but what it does to this partly filled shell there needn't hold in HSE06.", "The remaining notes are on the crystal's structure and ground state.", "The ground state's moments on protactinium are the spins alone, without the orbital moments that spin–orbit coupling brings. The real moments on protactinium, and their order, may be quite different, or they may vanish.", "The magnetic order is undecided, since the lowest states are too close to rank with confidence. The spins lie 8.0 Å or more apart and hardly couple, so they would be paramagnetic at all but the lowest temperatures.", "The gap depends on the order: in r²SCAN and on the same k-points, another state, with opposed spins and no net moment, has a gap that is 0.07 eV wider."]}, "run_times": {"this_property": ["HSE06 single point with band energies, 2 runs (15 atoms, 3×3×3 k-mesh, bands at 4 k-points, spin-polarised): 2.7 to 2.8 min each on 16 vCPUs (Intel Xeon).", "PBEsol+U single point, 6 runs (15 atoms, 2×2×2 k-mesh, spin-polarised): 10 s to 4.1 min each on 4 vCPUs (Intel Xeon), summing to 12 min.", "PBEsol+U search for the lowest filling of the orbitals (15 atoms, 2×2×2 k-mesh, spin-polarised, light settings): 30 s on 4 vCPUs (Intel Xeon).", "Together these used 2.3 vCPU-hours."]}}